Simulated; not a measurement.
{"formula": "TiGa", "space_group": "P4/mmm", "property": "orbital make-up of the electronic states", "method": {"name": "r²SCAN, with Löwdin's projections of the states", "program": "our DFT code", "known_error": "In our tests on 61 crystals, our DFT code and VASP agreed within 0.05 eV on a centre and 1 point on a share nine times in ten, but another choice of orbitals often changes a share by 10 to 60% of itself, and typically moves a centre by 0.1 eV, or by 0.3 for an early metal's d and 0.7 for a metal's p."}, "notes": ["Our DFT code projects the states on free atoms' orbitals, made orthogonal by Löwdin's method, and our own script averages over energy, so counts and shares are approximate.", "A shell's centre is the mean energy of the middle 80% of its filled states, over all its element's atoms, and its marks are the means around their 10% and 90% points. Its count includes its share of the bonds, so a formally empty shell has one too.", "Energies are from the Fermi level, and states are counted down to −17 eV. A shell may have gaps between its marks, so its centre is a mean and needn't be a level. Weight in a distant band can pull a mark far out, and the centre too.", "Densities of states are of both spins, and are converged to about 5%, except beside narrow peaks and in dips. Those at the Fermi level are averaged over about 0.1 eV, so beside a steep edge they take in its tail.", "The rest of the states lies in shells that aren't named, such as most elements' outer s, or in no orbital, as between the atoms. Most metals' empty p shells aren't projected on, so their neighbours' counts and shares take in part of that weight."], "values": {"filled_shells": {"Ti 3d": {"electrons_per_atom": 3.0, "centre_eV": -1.49, "lower_mark_eV": -4.6, "upper_mark_eV": -0.3}, "Ga 4s": {"electrons_per_atom": 1.1, "centre_eV": -7.01, "lower_mark_eV": -9.6, "upper_mark_eV": -3.4}, "Ga 4p": {"electrons_per_atom": 2.4, "centre_eV": -3.26, "lower_mark_eV": -7.7, "upper_mark_eV": -1.1}}, "states_at_the_fermi_level_per_eV_per_atom": 0.61, "mean_states_per_eV_per_atom_in_ranges_from_the_fermi_level": {"−1.5 to 0 eV": 0.68, "−0.3 to 0 eV": 0.68, "0 to 0.3 eV": 0.59, "0 to 1.5 eV": 0.65}, "shares_at_the_fermi_level_percent": {"Ti 3d": 83, "Ga 4p": 11, "Ga 4s": 1, "the rest": 4}, "states_at_the_fermi_level_per_eV_per_atom_of_its_element": {"Ti 3d": 1.02, "Ga 4s": 0.014, "Ga 4p": 0.14}}, "structure": {"cell": {"a": 2.795, "c": 3.95}, "sites": [["Ti", "1a", 0, 0, 0], ["Ga", "1d", 0.5, 0.5, 0.5]], "relaxed_in": "r²SCAN", "starting_structure": "a calculated one from the Materials Project"}, "ground_state": {"method": "r²SCAN", "program": "our DFT code", "energy_above_hull_meV_per_atom": 0, "magnetic_order": "none"}, "notes_on_the_results": {"notes": ["Within 1.5 eV of the Fermi level the density of states, per eV and atom and averaged over about 0.1 eV, is highest (0.99) at the upper end of that range. Within 1.5 eV of the Fermi level it is lowest (0.38) at −1.20 eV."]}, "run_times": {"this_property": ["Our DFT code, r²SCAN single point with density of states (2 atoms, 1,521 k-points, 8,993-point k-mesh for the density of states): 11 s on 4 vCPUs (Intel Xeon)."]}}